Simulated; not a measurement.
{"formula": "Sr2Al2SiO7", "space_group": "P2_1", "property": "Seebeck coefficient against doping and temperature", "of": {"carriers": "electrons"}, "method": {"name": "Boltzmann equation at a constant relaxation time, on r²SCAN's bands with spin–orbit coupling", "program": "The DFT code and BoltzTraP2 26.3.1", "known_error": "In our only tests with gaps over 1 eV in r²SCAN, on three oxides and TiCoSb, whose gaps reach 2.2 eV, it fell short of all 14 measured coefficients, typically by a third."}, "notes": ["BoltzTraP2 interpolated the bands from 128 k-points that symmetry leaves distinct, and misses further points near the edges by about 1 meV.", "Each mass is that of one parabolic band with as many electrons and the same conductivity or Seebeck coefficient.", "The values without an axis are for grains of all orientations side by side. In so low a symmetry the axes are the conductivity's principal ones, which are found anew at each doping and temperature.", "While one sign of carrier conducts, the coefficient depends on how the relaxation time changes with energy, and not on its length. The second set of values has scattering in proportion to the density of states, which in doped crystals missed measurements by more, nearly always falling short, and sometimes had the wrong sign.", "The highest power factor is sought among the dopings of 10¹⁷ to 10²¹ per cm³ that give the coefficient the carriers' own sign, and leave the Fermi level within 0.5 eV of the gap.", "Doping only moves the Fermi level in the static crystal's bands, which is crude at 10²¹ per cm³. Phonon drag and polarons are left out, and whether the crystal can be so doped or so heated isn't calculated.", "The remaining notes are on the crystal's structure and ground state.", "The gap in r²SCAN is typically 20 to 30% too narrow, by our tests."], "caution": "Some of these results are doubtful; see the notes after them.", "values": {"net_doping_per_cm3": [1e+18, 1e+19, 1e+20, 1e+21], "seebeck_coefficient_microvolt_per_K": {"300 K": [-388, -199, -61, null], "600 K": [-479, -284, -114, null], "900 K": [-533, -336, -155, null]}, "seebeck_coefficient_with_scattering_by_density_of_states_microvolt_per_K": {"300 K": [-339, -157, -39, null], "600 K": [-430, -237, -79, null], "900 K": [-482, -287, -113, null]}, "seebeck_coefficient_by_axis_microvolt_per_K": {"best conducting": {"300 K": [-388, -199, -62, null], "600 K": [-479, -284, -114, null], "900 K": [-532, -336, -154, null]}, "second": {"300 K": [-388, -199, -61, null], "600 K": [-478, -284, -114, null], "900 K": [-533, -337, -157, null]}, "third": {"300 K": [-388, -199, -61, null], "600 K": [-478, -284, -114, null], "900 K": [-532, -335, -153, null]}}, "conductivity_over_relaxation_time_1e18_per_ohm_m_s": {"300 K": [0.063, 0.62, 6.0, null], "600 K": [0.061, 0.61, 5.9, null], "900 K": [0.06, 0.59, 5.8, null]}, "conductivity_over_relaxation_time_by_axis_1e18_per_ohm_m_s": {"best conducting": {"300 K": [0.065, 0.65, 6.2, null], "600 K": [0.063, 0.63, 6.1, null], "900 K": [0.062, 0.62, 6.0, null]}, "second": {"300 K": [0.064, 0.64, 6.1, null], "600 K": [0.063, 0.62, 6.0, null], "900 K": [0.061, 0.61, 5.9, null]}, "third": {"300 K": [0.059, 0.59, 5.6, null], "600 K": [0.058, 0.57, 5.5, null], "900 K": [0.056, 0.56, 5.4, null]}}, "fermi_level_above_the_conduction_band_bottom_eV": {"300 K": [-0.05, 0.02, 0.17, null], "600 K": [-0.16, -0.03, 0.16, null], "900 K": [-0.29, -0.1, 0.13, null]}, "conductivity_mass_in_electron_masses": {"300 K": [0.45, 0.45, 0.47, null], "600 K": [0.46, 0.46, 0.48, null], "900 K": [0.47, 0.47, 0.49, null]}, "seebeck_mass_in_electron_masses": {"300 K": [0.44, 0.44, 0.45, null], "600 K": [0.45, 0.45, 0.45, null], "900 K": [0.45, 0.45, 0.46, null]}, "highest_power_factor_over_relaxation_time_1e10_W_per_m_K2_s": {"300 K": 2.8, "600 K": 7.7, "900 K": 14}, "doping_at_that_power_factor_per_cm3": {"300 K": 3e+19, "600 K": 8e+19, "900 K": 1e+20}, "seebeck_coefficient_at_that_power_factor_microvolt_per_K": {"300 K": -131, "600 K": -130, "900 K": -132}, "gap_of_these_bands_eV": 4.95}, "structure": {"cell": {"a": 5.268, "b": 7.836, "c": 7.846, "beta": 89.62}, "sites": [["Sr", "2a", 0.0042, 0, 0.0976], ["Sr", "2a", 0.0164, 0.6779, 0.4224], ["Al", "2a", 0.4669, 0.4763, 0.6074], ["Al", "2a", 0.499, 0.3344, 0.2466], ["Si", "2a", 0.4571, 0.1924, 0.8915], ["O", "2a", 0.2077, 0.9774, 0.388], ["O", "2a", 0.2392, 0.6932, 0.1045], ["O", "2a", 0.3141, 0.6655, 0.6788], ["O", "2a", 0.3186, 0.42, 0.4139], ["O", "2a", 0.3196, 0.2529, 0.0718], ["O", "2a", 0.3274, 0.0066, 0.8467], ["O", "2a", 0.3386, 0.3222, 0.7499]], "relaxed_in": "r²SCAN", "starting_structure": "a calculated one from the Materials Project"}, "ground_state": {"method": "r²SCAN", "program": "dft", "energy_above_hull_meV_per_atom": 0, "magnetic_order": "none"}, "notes_on_the_results": {"notes": ["The bands have a gap of 4.95 eV, against a gap of 4.96 eV without spin–orbit coupling.", "Within 0.3 eV of their bottom, the conduction bands have minima at Γ (one valley).", "A null Seebeck coefficient at one doping is where the Fermi level would lie over 0.5 eV beyond the gap, which wasn't calculated."]}, "run_times": {"this_property": ["r²SCAN+SOC single point with band energies, 3 runs (24 atoms, 24 k-points): from 39 s (bands at 44 k-points) to 66 s (bands at 82 k-points) on 16 vCPUs (AMD EPYC), summing to 2.5 min.", "BoltzTraP2, band interpolation and Boltzmann transport (24 atoms, 28 bands, 128 irreducible k-points): 6 s on 4 vCPUs (Intel Xeon).", "BoltzTraP2, band interpolation and search for valleys (24 atoms, 28 bands, 128 irreducible k-points): 2 s on 4 vCPUs (Intel Xeon).", "Together these used 40 vCPU-minutes."]}}